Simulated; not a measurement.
{"step": "CH3OH* → CH3* + OH*", "covered_by": "chd*, 2 in the cell, or 1.2 a nm²", "abbreviations": {"chd": "1,3-cyclohexadiene, C6H8"}, "face": "Ru(10-15)", "about": "Part of a network of reactions for the thermal atomic layer deposition of Ru on itself. The slab was cut from the crystal at rev-vdW-DF2's lattice (a = 2.711, c = 4.276 Å), and is 7.2 Å thick, with its lowest 50% of atoms held. It has narrow (0001) terraces, between steps of both close-packed sorts. In rev-vdW-DF2's tests of this slab with Cl, CO and an adatom, a finer k-mesh than the energies' moved an energy of adsorption by up to 0.01 eV (0.6%), a wider cell (where the site was the same) by 0.01 eV (0.6%), and more held layers by 0.13 eV (7.0%), where the percentages are of those energies' mean size.", "method": "Plane-wave PAW DFT in our DFT code. rev-vdW-DF2 made the structures and vibrations, from starts that learned potentials proposed, and r²SCAN+rVV10, optB88-vdW and RPBE are single points on those structures. optB88-vdW is close kin to rev-vdW-DF2, so their agreement shows little. RPBE has no dispersion, so it binds large fragments too weakly, to the slab and to each other. A star marks what is adsorbed. Energies are electronic, with no zero-point energy unless they say so. PET-MAD ran with D3 dispersion. The slab is Ru100, with its lowest 50 atoms held, in a cell of 1.69 nm² by 25 Å, with a dipole correction. Its k-mesh is 2×2 shifted for structures and 2×2 shifted for energies, which are extrapolated from a Gaussian smearing of 0.2 eV. Each energy had a search for lower electronic states. rev-vdW-DF2's also tested for a magnet, and the other methods have spin only where it found one. In a bond or a structure the slab's atoms are marked (s) and the layer's (l), and z is from the slab's highest atom under the layer alone. Atoms count as bonded within 1.22 times the sum of their covalent radii plus 0.1 Å, and hollows of different stacking aren't told apart. Wavenumbers are with the slab held still, so by the reduced mass the stretch of a bond to one of its atoms is too low, by up to about half where that atom is much the lighter. The layer is held still too, so the stretch of a heavy atom's bond to one of its light atoms can be several times too low. The layer's copies are spectators, and whatever the equation names is added to them. Every structure has that same count, which stay whole on the slab but are arranged anew, and its energy is taken against the layer alone, as its own search arranged it, which needn't be the lowest way. What is added can squeeze the spectators into the rest of a small cell, which can cost more than on a wide face at this coverage. Only a metal atom that is added, bare or in a complex, may bond to spectators, and not if one of its ligands is their like. Any other bond to one counts as another species, and so as another step. Whether such a layer would form, or last at a process's temperature, isn't tested here. Each reactant and product is at its lowest found, in a cell of its own with the whole layer.", "the_layer_alone_in_rev-vdW-DF2": {"copies_by_their_bonds": {"C to 1 Ru (×4)": 2}}, "search": "The learned potential PET-MAD began 18 scans and 40 guesses with the bonds half made, tried tops in 112 further arrangements of the spectators, and refined the lowest. DFT tried 3 of its lowest paths, and a lower one may exist. Moves between sites, of the spectators too, are taken to be faster than the step.", "known_errors": ["Against 15 barriers of small molecules on Ru, Rh, Ir and NiAl, derived from measurements (three are those of functionals that match molecular beams, one of them RPBE), the mean absolute error was 0.41 eV (46% of the mean size) in rev-vdW-DF2, 0.50 (55%) in r²SCAN+rVV10, 0.35 (39%) in optB88-vdW and 0.16 (18%) in RPBE. On average rev-vdW-DF2 put the 7 from the gas 0.56 eV (77%) too low, the 5 splittings on the surface 0.29 eV (31%) too low and the 3 recombinations 0.28 eV (22%) too high. In rev-vdW-DF2, 29 differences between them of over 0.2 eV (0.87 on average) were 58% off, and 86% had the right sign. So rev-vdW-DF2 missed our pass mark (0.2 eV and 25%, with differences under 50% off and 85% right in sign). RPBE met it. Trends between faces are barely tested. No measured case had a halogen, a precursor or a large ligand, or was on Mo or a silicide.", "That check is of clean faces. Among spectators only two values were checked, water's binding among O on Ru and CO's barrier to burning among O on Rh (with 0.44 of a layer, against the measured 0.5), and the mean absolute error was 0.18 eV (20% of the mean size) in rev-vdW-DF2, 0.33 (37%) in r²SCAN+rVV10, 0.18 (21%) in optB88-vdW and 0.27 (30%) in RPBE. These are too few for a pass.", "A lower arrangement may exist. A fragment that is no step's reactant has seldom had such a start.", "Of 161 random states and tops on covered faces, a search twice as long from another seed found one lower by over 0.1 eV for 29 (18%), by 1.12 eV at most, and only a higher one for 25. It found one for 1 of the 2 that had none.", "In 14 random cases with no spin in the narrower cells, VASP's r²SCAN+rVV10 gave the saddles' heights over their two ends within 0.008 eV of this program's on average (1.0% of their mean size), and 0.04 eV at worst."], "outcome": "The top is a saddle that was converged on DFT's forces, with a negative curvature along its mode. DFT relaxations from its two sides gave the structures before and after it. Those could stop at 0.05 eV/Å, so either may be a shelf and no true minimum.", "top_above_the_reactants_eV": {"covered": {"rev-vdW-DF2": 1.44, "r²SCAN+rVV10": 1.54, "optB88-vdW": 1.43, "RPBE": 1.5, "range": "0.11 eV, 7% of their mean size (0.11 eV without RPBE)"}, "clean": {"rev-vdW-DF2": 1.18, "r²SCAN+rVV10": 1.24, "optB88-vdW": 1.22, "RPBE": 1.31}}, "top_above_the_free_molecule_eV": {"covered": {"rev-vdW-DF2": 0.63, "r²SCAN+rVV10": 0.6, "optB88-vdW": 0.58, "RPBE": 1.36, "range": "0.78 eV, 98% of their mean size (0.05 eV without RPBE)", "signs": "agree"}, "clean": {"rev-vdW-DF2": 0.16, "r²SCAN+rVV10": 0.04, "optB88-vdW": 0.18, "RPBE": 0.9}}, "top_above_the_products_eV": {"covered": {"rev-vdW-DF2": 2.66, "r²SCAN+rVV10": 2.92, "optB88-vdW": 2.62, "RPBE": 2.61, "range": "0.31 eV, 11% of their mean size (0.30 eV without RPBE)"}, "clean": {"rev-vdW-DF2": 2.53, "r²SCAN+rVV10": 2.73, "optB88-vdW": 2.53, "RPBE": 2.58}}, "reaction_energy_eV": {"covered": {"rev-vdW-DF2": -1.22, "r²SCAN+rVV10": -1.37, "optB88-vdW": -1.19, "RPBE": -1.11, "range": "0.26 eV, 21% of their mean size (0.18 eV without RPBE)", "signs": "agree"}, "clean": {"rev-vdW-DF2": -1.35, "r²SCAN+rVV10": -1.49, "optB88-vdW": -1.31, "RPBE": -1.27}}, "rise_of_the_top_from_the_clean_face_eV": {"rev-vdW-DF2": 0.47, "r²SCAN+rVV10": 0.55, "optB88-vdW": 0.4, "RPBE": 0.45, "range": "0.15 eV, 32% of their mean size (0.15 eV without RPBE)", "signs": "agree"}, "rates": {"about": "By transition-state theory, at kT/h over the highest in free energy of the top and the two sides, with no tunnelling, diffusion or count of equivalent paths. Where two fragments meet, a constant is per site, and is to be multiplied by both coverages. The adsorbate's atoms vibrate harmonically on a rigid slab, with imaginary modes and those under 50 cm⁻¹ raised to that, which understates the entropy of what is loosely bound. They leave out the layer's own vibrations and the entropy of its arrangements.", "°C": [200, 300, 400], "forward": {"rev-vdW-DF2_zero_point_change_to_the_top_eV": -0.14, "rev-vdW-DF2_prefactor_over_the_top_at_300_°C_per_s": "1.6e+13", "log10_rate_constant_per_s": {"rev-vdW-DF2": [-0.8, 1.7, 3.5], "r²SCAN+rVV10": [-1.9, 0.8, 2.8], "optB88-vdW": [-0.7, 1.8, 3.6], "RPBE": [-1.4, 1.3, 3.1], "range": [1.2, 1.0, 0.8], "range_without_RPBE": [1.2, 1.0, 0.8]}}, "backward": {"rev-vdW-DF2_zero_point_change_to_the_top_eV": 0.01, "rev-vdW-DF2_prefactor_over_the_top_at_300_°C_per_s": "4.4e+13", "log10_rate_constant_per_s": {"rev-vdW-DF2": [-14.9, -9.8, -6.3], "r²SCAN+rVV10": [-17.6, -12.1, -8.2], "optB88-vdW": [-14.4, -9.5, -6.0], "RPBE": [-14.3, -9.4, -5.9], "range": [3.3, 2.7, 2.3], "range_without_RPBE": [3.2, 2.6, 2.2]}}, "from_the_gas": {"about": "Of an ideal gas that is trapped at every collision, and then either leaves or takes this step, on 15 sites a nm². It assumes a free way to where the path begins, which may be a ready hole in the layer, so the real chance may be orders of magnitude lower.", "collisions_per_site_and_s_at_10_Pa": [14000.0, 13000.0, 12000.0], "log10_chance_per_collision_if_the_way_in_is_free": {"rev-vdW-DF2": [-9.1, -7.8, -7.0], "r²SCAN+rVV10": [-8.7, -7.5, -6.7], "optB88-vdW": [-8.5, -7.4, -6.6], "RPBE": [-16.8, -14.2, -12.4], "range": [8.3, 6.8, 5.8], "range_without_RPBE": [0.6, 0.4, 0.4]}}}, "in_rev-vdW-DF2": {"apart": {"CH3OH*": "O to 1 Ru", "CH3*": "C to 2 Ru; H to 1 Ru", "OH*": "O to 2 Ru"}, "along_the_path": {"before": {"eV_against_the_top_on_the_structures_mesh": -1.39, "parting_C1–O5_Å": 1.44, "bonded": "O to 1 Ru"}, "top": {"eV_against_the_top_on_the_structures_mesh": 0.0, "parting_C1–O5_Å": 1.89, "bonded": "O to 2 Ru"}, "after": {"eV_against_the_top_on_the_structures_mesh": -2.5, "parting_C1–O5_Å": 2.93, "bonded": "C to 2 Ru; H to 1 Ru; O to 2 Ru"}}, "at_the_top": {"bonds_to_the_slab_Å": {"O5–Ru(s)": [2.17, 2.19]}, "own_bonds_Å": {"C1–H2": 1.1, "C1–H3": 1.09, "C1–H4": 1.09, "O5–H6": 0.98}, "bader_charge_e": -0.2, "bader_charges_e": {"C1": 0.03, "H2": 0.06, "H3": 0.07, "H4": 0.05, "O5": -0.97, "H6": 0.56}, "work_function_eV": {"the_layer_alone": 4.21, "with_it": 3.95}, "wavenumbers_cm-1": "600i 56 101 112 119 199 317 526 633 788 866 1072 1348 1361 2899 3086 3168 3470", "to_the_nearest_spectators_Å": ["H6–H(l) 2.16", "H3–H(l) 2.90"], "structure_Å": "C1 0.00 0.00 2.70; H2 0.77 -0.63 2.22; H3 0.35 0.98 3.02; H4 -0.67 -0.53 3.37; O5 -1.36 0.72 1.59; H6 -2.14 0.12 1.63; Ru(s) -1.49 2.23 0.04; Ru(s) -0.13 -0.27 0.08; H(l) -3.64 -1.18 2.46; H(l) 2.97 2.20 2.89"}}, "notes": ["Some of the clean face's values are from a cell of another width."], "run_times": ["a search for a fragment's layers with the learned potential PET-MAD (198 atoms): 7,000 s on 16 vCPUs (AMD EPYC).", "anneals by molecular dynamics, and relaxations with a learned potential, and not DFT (128 atoms): 88 s on one shared H100.", "relaxations with a learned potential, and not DFT (128 atoms): 2 s on one shared H100.", "rev-vdW-DF2 relaxation of a slab in our DFT code, 4 runs (128 atoms): 254 to 761 s each on 16 vCPUs (AMD EPYC).", "rev-vdW-DF2 single point on a slab in our DFT code, with a search for lower electronic states, 3 runs (128 to 134 atoms): 129 to 1,749 s each on 16 vCPUs (AMD EPYC, Intel Xeon).", "a search for a fragment's poses with the learned potential PET-MAD (106 atoms): 294 s on 16 vCPUs (Intel Xeon).", "a search for a step's saddles with the learned potential PET-MAD, 2 runs (106 to 134 atoms): 3,437 to 3,704 s each on 16 vCPUs (Intel Xeon).", "a search for a fragment's poses among spectators with the learned potential PET-MAD (134 atoms): 476 s on 16 vCPUs (Intel Xeon).", "rev-vdW-DF2 search for a saddle and its ends in our DFT code, with the learned potential PET-MAD choosing the steps (134 atoms): 3,512 s on 16 vCPUs (Intel Xeon).", "r²SCAN+rVV10 single point on a slab in our DFT code, with a search for lower electronic states, 2 runs (128 to 134 atoms): 284 to 423 s each on 16 vCPUs (AMD EPYC, Intel Xeon).", "optB88-vdW single point on a slab in our DFT code, with a search for lower electronic states, 2 runs (128 to 134 atoms): 103 to 104 s each on 16 vCPUs (AMD EPYC).", "RPBE single point on a slab in our DFT code, with a search for lower electronic states, 2 runs (128 to 134 atoms): 68 to 154 s each on 16 vCPUs (AMD EPYC, Intel Xeon).", "rev-vdW-DF2 force constants of an adsorbate by finite differences in our DFT code (134 atoms): 1,673 s on 16 vCPUs (Intel Xeon)."]}